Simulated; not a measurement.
{"formula": "PtIn2", "space_group": "Fm-3m", "property": "surface energy and work function", "of": {"face": "(1 0 0)", "termination": "half a plane of In, with Pt at 1.60 Å beneath it as cut"}, "method": {"name": "r²SCAN on a slab", "program": "dft", "known_error": "In our r²SCAN tests, work functions were 0.2 eV too low on average and up to 0.7 (37 faces of 16 crystals), and five elements' mean surface energies within 21% of measurement; compounds' are untested."}, "notes": ["The surface stress is rough: in our test on one face of a metal, it went from 0.8 to 1.9 N/m with the mesh and the thickness.", "The cut leaves half of one plane on each side, and a face that ends in a whole plane can have very different values.", "The cut breaks 29.3 In–In (3.20 Å) and 19.5 Pt–In (2.77 Å) bonds per nm², for the two new faces together.", "The slab is bare and stoichiometric. A learned potential (PET-OMat) chose its cut and starting positions, from which r²SCAN relaxed it. A reconstruction may have been missed, and no other thickness was tried.", "The values leave out spin–orbit coupling."], "structure": {"cell": {"a": 6.404}, "sites": [["Pt", "4a", 0, 0, 0], ["In", "8c", 0.25, 0.25, 0.25]], "relaxed_in": "r²SCAN", "starting_structure": "a measured one from the Crystallography Open Database", "slab": {"atoms": 15, "thickness_A": 16.0, "surface_cell": {"a": 4.53, "b": 4.53, "gamma": 90.0}}}, "values": {"surface_energy_J_per_m2": 1.29, "work_function_eV": 3.92, "tensile_surface_stress_averaged_over_directions_N_per_m": 0.4, "outer_atoms_move_out_from_slab_middle_A": {"In": -0.22}}, "ground_state": {"method": "r²SCAN", "program": "dft", "energy_above_hull_meV_per_atom": 0, "magnetic_order": "none"}, "notes_on_the_results": {"notes": ["Another cut of this face gives 1.26 J/m², as the mean of its two sides.", "Another cut of this face gives 1.26 J/m²."]}, "run_times": {"this_property": ["The learned potential PET-OMat, screening and relaxations of candidate slabs, 3 runs (at most 112 atoms): from 28 s (1 face) to 72 s (8 faces) on 16 vCPUs (Intel Xeon), summing to 2.2 min.", "r²SCAN relaxation in a fixed cell, 6 runs (cell with vacuum): from 26 s (12 atoms, 64 k-points, 3 steps) to 5.1 min (42 atoms, 24 k-points, 4 steps) on 16 vCPUs, summing to 17 min.", "r²SCAN single point, 5 runs: from 23 s (12 atoms, 144 k-points, cell with vacuum) to 71 s (6 atoms, 1,701 k-points) on 4 vCPUs, summing to 3.8 min.", "r²SCAN single point, 6 runs: from 27 s (15 atoms, 144 k-points, cell with vacuum) to 3.8 min (42 atoms, 60 k-points, cell with vacuum) on 16 vCPUs, summing to 9.0 min.", "Together these used 7.8 vCPU-hours.", "These runs were for 6 cuts of its faces together."]}}